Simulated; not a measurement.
{"formula": "Sc(OH)3", "space_group": "R-3", "property": "electric field gradients and quadrupole couplings", "method": {"name": "r²SCAN", "program": "dft", "known_error": "In our tests on 74 crystals, 83 quadrupole couplings of various elements lay typically 10% from the measured ones, and within 25% four times in five, though small ones can be far off."}, "notes": ["The gradients are for atoms at rest. Vzz is the tensor's principal value of largest size. A coupling is the size of eQVzz/h, for the isotope's tabulated quadrupole moment Q (Stone, IAEA, INDC(NDS)-0833, 2021). A site's number counts its element's sites in the structure's order.", "Our tests had no ²H. Where water or a CH₃, NH₃ or NH₄ group turns, a measured coupling is an average, and can be far smaller.", "The remaining notes are on the crystal's structure and ground state.", "The gap in r²SCAN is typically 20 to 30% too narrow, by our tests."], "values": {"sites": {"Sc1": {"Vzz_1e21_V_per_m2": -0.24, "asymmetry": 0.0, "Vzz_axis": "along c", "isotope": "45Sc", "quadrupole_coupling_size_MHz": 1.26, "highest_NQR_line_MHz": 0.271}, "Sc2": {"Vzz_1e21_V_per_m2": 1.86, "asymmetry": 0.34, "Vzz_axis": "at 65° to its shortest bond (to O)", "isotope": "45Sc", "quadrupole_coupling_size_MHz": 9.91, "highest_NQR_line_MHz": 2.1}, "O1": {"Vzz_1e21_V_per_m2": 9.39, "asymmetry": 0.14, "isotope": "17O", "quadrupole_coupling_size_MHz": 5.81, "highest_NQR_line_MHz": 1.74}, "O2": {"Vzz_1e21_V_per_m2": 10.5, "asymmetry": 0.13, "isotope": "17O", "quadrupole_coupling_size_MHz": 6.48, "highest_NQR_line_MHz": 1.94}, "H1": {"Vzz_1e21_V_per_m2": 3.46, "asymmetry": 0.03, "isotope": "2H", "quadrupole_coupling_size_MHz": 0.239, "highest_NQR_line_MHz": 0.181}, "H2": {"Vzz_1e21_V_per_m2": 3.22, "asymmetry": 0.04, "isotope": "2H", "quadrupole_coupling_size_MHz": 0.222, "highest_NQR_line_MHz": 0.169}}}, "structure": {"cell": {"a": 11.159, "c": 6.752}, "sites": [["Sc", "3a", 0, 0, 0], ["Sc", "9e", 0.5, 0, 0], ["O", "18f", 0.0106, 0.161, 0.1797], ["O", "18f", 0.0508, 0.2744, 0.5979], ["H", "18f", 0.0242, 0.6005, 0.6515], ["H", "18f", 0.0723, 0.8829, 0.735]], "relaxed_in": "r²SCAN", "starting_structure": "a calculated one from the Materials Project"}, "ground_state": {"method": "r²SCAN", "program": "dft", "energy_above_hull_meV_per_atom": 0, "magnetic_order": "none"}, "run_times": {"this_property": ["r²SCAN single point with electric field gradients (28 atoms, 200 k-points): 3 s on 16 vCPUs (AMD EPYC)."]}}